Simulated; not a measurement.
{"formula": "BiFeO3", "space_group": "R3m", "property": "shifts of the vibrations at Γ with pressure", "method": {"name": "harmonic modes at Γ, from force constants by displacements in r²SCAN+U, in cells with 2% less and more volume, with the shape and atoms relaxed, in the same magnetic order", "program": "The DFT code, with our own scripts for the modes and their slopes", "known_error": "We haven't tested a magnet's slopes against measurement, but in 14 insulators without moments, half of 62 measured slopes, all under 10 cm⁻¹ per GPa, were met within 0.4."}, "notes": ["A Grüneisen parameter is −d ln ν/d ln V, and a slope is that times the frequency over the bulk modulus, both at zero pressure and 0 K.", "In our tests, two codes' Grüneisen parameters differed by up to 0.15 for lines above 170 cm⁻¹, and mostly by up to 0.4 for those from 90 to 150, and none under 90 was compared. For a line near 90 cm⁻¹ that pressure softens fast, they were −5.9 and −4.4.", "Polar modes are taken at their transverse frequencies.", "Wavevectors q are in the reciprocal axes of the conventional cell.", "The vibrations are calculated without spin–orbit coupling, which can shift them with such heavy atoms.", "The remaining notes are on the crystal's structure and ground state.", "A real form can lie above another if it is made at high pressure or temperature. DFT can also misrank two forms, as r²SCAN puts rutile above anatase, and hcp Co above bcc.", "In our tests on oxides, the gap in r²SCAN with a U missed measured ones by 0.5 eV on average, and was about as often too wide as too narrow.", "r²SCAN+U can choose the wrong magnetic order, or give one to a crystal that really has none."], "caution": "Some of these results are doubtful; see the notes after them.", "values": {"highest_mode_slope_cm-1_per_GPa": 6.1, "highest_mode_gruneisen_parameter": 1.0, "least_gruneisen_parameter_of_modes_from_50_cm-1": -0.9, "modes": [{"frequency_cm-1": 137, "symmetry": "E", "allowed_in": "Raman and infrared", "gruneisen_parameter": -0.9, "slope_cm-1_per_GPa": -1.2, "kinetic_energy_and_motion": "O 45%, Bi 30%, Fe 25%"}, {"frequency_cm-1": 177, "symmetry": "A2", "allowed_in": "neither Raman nor infrared", "gruneisen_parameter": -0.42, "slope_cm-1_per_GPa": -0.7, "kinetic_energy_and_motion": "O 100%"}, {"frequency_cm-1": 206, "symmetry": "A1", "allowed_in": "Raman and infrared", "gruneisen_parameter": 0.3, "slope_cm-1_per_GPa": 0.6, "kinetic_energy_and_motion": "Fe 65%, Bi 28%"}, {"frequency_cm-1": 260, "symmetry": "E", "allowed_in": "Raman and infrared", "gruneisen_parameter": 0.36, "slope_cm-1_per_GPa": 0.9, "kinetic_energy_and_motion": "Fe 51%, O 48%"}, {"frequency_cm-1": 363, "symmetry": "A1", "allowed_in": "Raman and infrared", "gruneisen_parameter": 0.65, "slope_cm-1_per_GPa": 2.3, "kinetic_energy_and_motion": "O 79%, Fe 16%; stretches Fe–O"}, {"frequency_cm-1": 416, "symmetry": "E", "allowed_in": "Raman and infrared", "gruneisen_parameter": -0.34, "slope_cm-1_per_GPa": -1.4, "kinetic_energy_and_motion": "O 98%"}, {"frequency_cm-1": 529, "symmetry": "E", "allowed_in": "Raman and infrared", "gruneisen_parameter": 2.08, "slope_cm-1_per_GPa": 10.8, "kinetic_energy_and_motion": "O 94%; stretches Fe–O"}, {"frequency_cm-1": 617, "symmetry": "A1", "allowed_in": "Raman and infrared", "gruneisen_parameter": 1.0, "slope_cm-1_per_GPa": 6.1, "kinetic_energy_and_motion": "O 98%; stretches Fe–O"}], "bulk_modulus_GPa": 101, "percent_change_of_axes_for_1_percent_of_volume": {"a": 0.27, "c": 0.46}}, "measured": ["Measured on BiFeO3 (R3c): bulk modulus 100 GPa (powder, synchrotron XRD in a diamond anvil cell at room temperature)."], "structure": {"cell": {"a": 5.625, "c": 7.113}, "sites": [["Bi", "3a", 0, 0, 0], ["Fe", "3a", 0, 0, 0.4245], ["O", "9b", 0.1575, 0.8425, 0.2181]], "relaxed_in": "r²SCAN+U (U = 2.5 eV on Fe)", "starting_structure": "a calculated one from the Materials Project"}, "ground_state": {"method": "r²SCAN+U", "program": "dft", "energy_above_hull_meV_per_atom": 23, "magnetic_order": "antiferromagnetic"}, "notes_on_the_results": {"notes": ["Its harmonic spectrum, by frozen waves, has a mode of 120i cm⁻¹ at q = (0, 0, 3/2), so the crystal may distort at 0 K, and all of this is for the undistorted structure.", "The remaining notes are on the crystal's structure and ground state.", "Another structure of this formula, a measured one (COD 2102909) in space group R3c, lies 20 meV per atom below the crystal."]}, "run_times": {"this_property": ["r²SCAN+U relaxation in a fixed cell, 5 runs (10 atoms, 7×7×7 k-mesh, spin-polarised): from 8 s (1 step) to 30 s (3 steps) on 16 vCPUs (Intel Xeon), summing to 75 s.", "r²SCAN+U finite-difference Γ-point phonons with their ground state, 3 runs (10 atoms, 5×5×5 k-mesh, spin-polarised): 40 to 55 s each on 16 vCPUs (AMD EPYC), summing to 2.4 min.", "Together these used 59 vCPU-minutes."]}}